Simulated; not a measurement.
{"formula": "C8H16Mn3N6O16", "space_group": "P-1", "property": "surface energy and band edges", "of": {"face": "(0 0 1)", "termination": "H, with H at 0.65 Å, O at 0.90 Å and MnO at 1.45 Å beneath it as cut"}, "method": {"name": "r²SCAN+U+rVV10 (U = 1.7 eV on Mn) on a slab", "program": "dft"}, "notes": ["The cut isn't flat, but goes round some atoms.", "The cut breaks 4.0 Mn–O (2.14 Å) bonds per nm², besides 8.0 H···O (1.77 to 1.83 Å) hydrogen bonds, for the two new faces together.", "With a U, the d or f electrons at a face may have several states, and no other was sought.", "The slab is bare and stoichiometric. A learned potential (PET-OMat) chose its cut and starting positions, from which r²SCAN+U+rVV10 relaxed it.", "The remaining notes are on the crystal's structure and ground state.", "In our tests on oxides of divalent Mn or Ni, the gap in r²SCAN with a U was mostly too narrow, by up to 1.8 eV.", "r²SCAN+U+rVV10 can choose the wrong magnetic order, or give one to a crystal that really has none."], "caution": "Some of these results are doubtful; see the notes after them.", "structure": {"cell": {"a": 7.115, "b": 7.213, "c": 9.628, "alpha": 80.69, "beta": 88.3, "gamma": 76.74}, "sites": [["Mn", "1a", 0, 0, 0], ["Mn", "2i", 0.2793, 0.64, 0.4083], ["C", "2i", 0.3151, 0.481, 0.7331], ["C", "2i", 0.3644, 0.9017, 0.8253], ["C", "2i", 0.4192, 0.8053, 0.9713], ["C", "2i", 0.4483, 0.3571, 0.8439], ["O", "2i", 0.0275, 0.2639, 0.5932], ["O", "2i", 0.0475, 0.2717, 0.0315], ["O", "2i", 0.1507, 0.5673, 0.7626], ["O", "2i", 0.1957, 0.0068, 0.8103], ["O", "2i", 0.2076, 0.3805, 0.3476], ["O", "2i", 0.3209, 0.9065, 0.4656], ["O", "2i", 0.3878, 0.4887, 0.6099], ["O", "2i", 0.4835, 0.8734, 0.727], ["N", "2i", 0.2882, 0.8323, 0.0735], ["N", "2i", 0.3724, 0.7281, 0.1916], ["N", "2i", 0.4129, 0.3129, 0.9813], ["H", "2i", 0.0339, 0.6496, 0.9062], ["H", "2i", 0.0978, 0.1581, 0.6636], ["H", "2i", 0.1065, 0.2709, 0.5087], ["H", "2i", 0.0808, 0.4058, 0.3014], ["H", "2i", 0.176, 0.3027, 0.0247], ["H", "2i", 0.3034, 0.2962, 0.2963], ["H", "2i", 0.3737, 0.8983, 0.56], ["H", "2i", 0.3986, 0.9716, 0.3979]], "relaxed_in": "r²SCAN+U+rVV10 (U = 1.7 eV on Mn)", "starting_structure": "a measured one from the Crystallography Open Database", "slab": {"atoms": 98, "thickness_A": 19.0, "surface_cell": {"a": 7.11, "b": 7.21, "gamma": 76.7}}}, "values": {"surface_energy_J_per_m2": null, "ionisation_energy_eV": null, "electron_affinity_eV": null}, "ground_state": {"method": "r²SCAN+U+rVV10", "program": "dft", "energy_above_hull_meV_per_atom": 115, "magnetic_order": "ferrimagnetic", "kind_of_order_is_decided_in_this_method": false}, "notes_on_the_results": {"notes": ["More than 3.5 Å below the face, neighbouring atoms move 0.6 Å against each other as the slab relaxes, so it may no longer be a piece of this crystal. So its figures are unreliable, and none is given as a value.", "The remaining notes are on the crystal's structure and ground state.", "The magnetic order is undecided, since the lowest states are too close to rank with confidence.", "The gap depends on the order: in r²SCAN+U+rVV10 and on the same k-points, another state, with opposed spins and no net moment, has a gap that is 0.09 eV wider."], "on_the_method": {"known_error": "None applies, since it gives no value."}}, "run_times": {"this_property": ["The learned potential PET-OMat, first guess at the structure, which DFT may not use (49 atoms): 30 s on 4 vCPUs (Intel Xeon).", "The learned potential PET-OMat, screening and relaxations of candidate slabs, 6 runs: from 8 s (at most 96 atoms) to 32 min (at most 200 atoms, 15 faces) on 16 vCPUs (AMD EPYC), summing to 48 min.", "r²SCAN+U+rVV10 relaxation in a fixed cell, 5 runs (spin-polarised, cell with vacuum): from 57 s (98 atoms, 4 k-points, 10 steps) to 4.2 min (147 atoms, 6 k-points, 9 steps) on 16 vCPUs, summing to 12 min.", "r²SCAN+U+rVV10 single point, 10 runs (spin-polarised): from 13 s (49 atoms, 3×3×3 k-mesh) to 3.3 min (147 atoms, 9 k-points, cell with vacuum) on 16 vCPUs, summing to 13 min.", "r²SCAN+U+rVV10 single point with band energies, 3 runs (spin-polarised): from 23 s (49 atoms, 18 k-points, bands at 1 k-point) to 5.1 min (147 atoms, 9 k-points, bands at 17 k-points, cell with vacuum) on 16 vCPUs (Intel Xeon), summing to 9.2 min.", "HSE06 single point with band energies (49 atoms, 18 k-points, bands at 4 k-points, spin-polarised): 60 s on 16 vCPUs (AMD EPYC).", "HSE06 single point, 2 runs (98 atoms, 4 k-points, spin-polarised, cell with vacuum): 1.8 to 7.1 min each on 16 vCPUs.", "Together these used 25 vCPU-hours.", "These runs were for 3 cuts of its faces together."]}}